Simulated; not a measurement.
{"formula": "C8H7FO2", "space_group": "P2_1/c", "property": "relaxed structure and formation energy", "method": {"name": "r²SCAN+rVV10", "program": "dft", "known_error": "On molecular and organic crystals with hydrogen in our tests, none with a Hubbard U, it put 14 formation energies 0.1 eV per atom below their measured enthalpies, and made volumes 5% too small, on average. Its competing phases and elements may have used any of our builds. Put on one zero, their energies agreed within 0.13 meV per atom in nine of ten, but about one magnetic run in fifty ended in another state."}, "notes": ["The hull is built from a list of measured and predicted phases of these elements, in the same method. Most of those were relaxed by a learned potential and then loosely by DFT, which in a few left the potential's cell as it was.", "The formation energy leaves out zero-point energy, which matters with so much hydrogen.", "The cohesive energy is relative to free atoms, and not to free molecules.", "An organic compound can lie far above the hull and still keep, since its bonds change only over high barriers.", "The groups are judged by their atoms' distances, and leave out bonds to metals.", "A label such as C1 counts that element's sites, in the structure's order.", "The formation energy is relative to graphite, H₂ molecules, O₂ molecules and F₂ molecules.", "Our list of phases has no other structure of this formula, so none was compared.", "In a crystal of molecules, the gap in r²SCAN+rVV10 was typically 35 to 45% narrower than by G₀W₀ in our tests."], "structure": {"cell": {"a": 3.673, "b": 14.034, "c": 13.419, "beta": 105.53}, "sites": [["C", "4e", 0.0341, 0.2338, 0.0823], ["C", "4e", 0.0748, 0.2023, 0.5037], ["C", "4e", 0.1274, 0.6398, 0.4466], ["C", "4e", 0.1468, 0.2357, 0.6857], ["C", "4e", 0.1817, 0.5716, 0.3662], ["C", "4e", 0.2228, 0.1113, 0.5296], ["C", "4e", 0.2919, 0.1457, 0.7122], ["C", "4e", 0.3253, 0.0861, 0.6324], ["H", "4e", 0.0886, 0.0378, 0.1714], ["H", "4e", 0.1226, 0.7058, 0.5962], ["H", "4e", 0.1199, 0.2168, 0.2468], ["H", "4e", 0.2552, 0.063, 0.4698], ["H", "4e", 0.2802, 0.6066, 0.3057], ["H", "4e", 0.3778, 0.516, 0.4037], ["H", "4e", 0.3779, 0.1216, 0.7916], ["O", "4e", 0.0272, 0.727, 0.0958], ["O", "4e", 0.2194, 0.6149, 0.5392], ["F", "4e", 0.4675, -0.0021, 0.6573]], "relaxed_in": "r²SCAN+rVV10", "before_relaxation": {"source": "a measured one from the Crystallography Open Database", "space_group": "P2_1/c", "cell": {"a": 3.798, "b": 14.242, "c": 13.432, "beta": 104.53}, "sites": [["C", "4e", 0.0275, 0.2335, 0.0817], ["C", "4e", 0.0655, 0.2035, 0.5035], ["C", "4e", 0.1371, 0.6409, 0.4462], ["C", "4e", 0.1443, 0.2372, 0.6841], ["C", "4e", 0.1772, 0.5732, 0.364], ["C", "4e", 0.2181, 0.1148, 0.5287], ["C", "4e", 0.2936, 0.1495, 0.7102], ["C", "4e", 0.3254, 0.0913, 0.6304], ["H", "4e", 0.0696, 0.0508, 0.1716], ["H", "4e", 0.1153, 0.7176, 0.5963], ["H", "4e", 0.1238, 0.2199, 0.2398], ["H", "4e", 0.2519, 0.0733, 0.4729], ["H", "4e", 0.2781, 0.602, 0.3101], ["H", "4e", 0.3323, 0.521, 0.3953], ["H", "4e", 0.3687, 0.1279, 0.7807], ["O", "4e", 0.0433, 0.7255, 0.0967], ["O", "4e", 0.243, 0.6173, 0.5375], ["F", "4e", 0.4722, 0.0047, 0.655]]}}, "values": {"formation_energy_eV_per_atom": -0.373, "energy_above_hull_meV_per_atom": 219, "cohesive_energy_eV_per_atom": 5.07, "band_gap_eV": 2.68, "gap_is_direct": false, "least_direct_gap_eV": 2.99, "density_g_per_cm3": 1.54, "volume_Å3_per_atom": 9.26, "magnetic_order": "none", "covalent_groups_of_non_metals_per_formula_unit": {"C8H7FO2": 1}, "dimensions_of_bonding": 0, "is_polar": false, "nearest_neighbours_Å": {"H–O": 1.01, "C–H": 1.08, "C–O": 1.25, "C–F": 1.35, "C–C": 1.38}, "neighbours": {"C1": "3 C (1 at 1.40, 1 at 1.42 and 1 at 1.46 Å)", "C2 and C3": "1 O at 1.25 to 1.33 Å and 2 C at 1.39 to 1.50 Å", "C4, C6 and C7": "1 H at 1.08 Å and 2 C at 1.38 to 1.40 Å (C–C–C 117 to 122°)", "C5": "3 H at 1.09 Å and 1 C at 1.50 Å", "C8": "1 F at 1.35 Å and 2 C at 1.38 and 1.39 Å", "H1, H3, H4, H5, H6 and H7": "1 C at 1.08 to 1.09 Å", "H2": "1 O at 1.01 Å, facing 1 O at 1.58 Å (O–H···O 152°)", "O1": "1 H at 1.01 Å and 1 C at 1.33 Å", "O2": "1 C at 1.25 Å", "F": "1 C at 1.35 Å"}, "lowest_mixture_of_other_formulas": [{"formula": "C", "share_of_atoms": 0.417}, {"formula": "(H3O)F", "space_group": "Pnma", "share_of_atoms": 0.278, "formation_energy_eV_per_atom": -1.363, "structure_is_from": "the Materials Project"}, {"formula": "H2O", "space_group": "R-3", "share_of_atoms": 0.167, "formation_energy_eV_per_atom": -1.067, "structure_is_from": "the Materials Project"}, {"formula": "CH4", "space_group": "I-43m", "share_of_atoms": 0.139, "formation_energy_eV_per_atom": -0.258, "structure_is_from": "the Materials Project"}], "energy_above_that_mixture_meV_per_atom": 219}, "measured": ["Measured at 100 K: a = 3.798 Å, b = 14.242 Å, c = 13.432 Å and β = 104.53° (Rizal and Ng, Acta Crystallographica E, 2008; COD 2218180). The relaxed volume is 5.2% smaller. In the measured cell, the relaxed fractional coordinates put every atom but H within 0.11 Å of its measured place, and every H within 0.20 Å. A measured place of H is often rough, above all where it was found with X-rays, which hardly see H and put it too near the atom that it is bonded to."], "notes_on_the_results": {"notes": ["DFT reaches this structure both by itself and after a learned potential has taken the relaxation's first steps. No distortion of lower symmetry was looked for, except any that an order of spins or orbitals brings, so the crystal may be unstable against one.", "Its volume ends 5% smaller than in the measured structure from which it began. The calculation leaves out thermal and zero-point expansion.", "The strongest bonds, judged by their lengths, form separate C₈H₇O₂F groups, and the shortest contact between those is H–O at 2.32 Å. Between atoms other than H it is C–O at 3.21 Å.", "No moments survive from a start with parallel spins.", "The band gap is indirect, from Γ to the zone-boundary point k = (0.5, 0, 0). The least direct gap lies at Γ. Here k is in the reciprocal axes of the conventional cell."]}, "run_times": {"relaxation_and_ground_state": ["The learned potential PET-MAD, first guess at the structure, which DFT may not use (72 atoms): 24 s on 4 vCPUs (Intel Xeon).", "r²SCAN+rVV10 single point, 2 runs (72 atoms, 12 k-points, spin-polarised): 22 to 32 s each on 16 vCPUs (Intel Xeon).", "r²SCAN+rVV10 relaxation, 5 runs (72 atoms): from 20 s (56 k-points, 2 steps) to 59 s (12 k-points, 16 steps) on 16 vCPUs (Intel Xeon), summing to 3.0 min.", "r²SCAN+rVV10 single point with band energies, 2 runs (72 atoms, 20 k-points): 40 s (bands at 28 k-points) and 44 s (bands at 91 k-points) on 16 vCPUs (Intel Xeon).", "Together these used 86 vCPU-minutes."]}}